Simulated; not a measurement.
{"series": "on hydroxylated monoclinic HfO₂(-111), with 2.3 terminal OH and 2.3 bridging OH per nm²: a surface O displaces CO from a precursor of Co", "what_changes": "the rest of the precursor", "about": "These values are gathered from the members' own records, and the series may have further members that aren't given here. A pair of members is compared in the methods that have both. The methods disagree on it if two put it in opposite orders, each by more than any stated margin, and it's otherwise too close to tell if one is within that margin. Signs are counted likewise. A percentage is null where the mean size is within the margin. Agreement between methods doesn't show that they're right.", "quantities": [{"quantity": "the barrier from the lowest earlier minimum on the surface to the saddle, in eV", "methods_and_checks": ["Plane-wave PAW DFT on slabs in the DFT code, with no zero-point terms. A learned potential proposed the structures, r²SCAN+rVV10 converged them, and any other method is a single point on those. This sort of step hasn't been checked against measurements. Where 17 of our saddles' energies from the gas were set against experiments, mostly for small molecules on silicon and metals, r²SCAN+rVV10 was off by 0.38 eV on average (70% of their mean size), and too low in 16. On the same structures the error was 0.30 eV (55%) in rev-vdW-DF2, 0.28 eV (51%) in RPBE. RPBE has no dispersion term, so can put a state that dispersion binds, as it does a large adsorbed molecule, far too high. The methods' agreement is therefore also counted without it."], "members": [{"member": "Co(CO)₃(NO)", "note": "Its own record lists a doubt. ", "r²SCAN+rVV10": 1.02, "HSE06-D3(BJ)": 0.78, "rev-vdW-DF2": 1.0, "RPBE": 1.31, "ωB97M-V": 0.69}, {"member": "CoCp(CO)₂", "note": "Its own record lists a doubt. It counts from the gas bound at another site. The program warned of one of its states in RPBE.", "r²SCAN+rVV10": 1.39, "HSE06-D3(BJ)": 1.29, "rev-vdW-DF2": 1.52, "RPBE": 1.38}], "agreement": {"margin": 0.03, "all methods but RPBE": {"on_each_member's_sign": {"agree": 2, "disagree": 0}, "on_each_pair's_order": {"agree": 1, "disagree": 0}}, "all methods": {"on_each_member's_sign": {"agree": 2, "disagree": 0}, "on_each_pair's_order": {"agree": 1, "disagree": 0}}, "HSE06-D3(BJ) against r²SCAN+rVV10": {"on_each_member's_sign": {"agree": 2, "disagree": 0}, "on_each_pair's_order": {"agree": 1, "disagree": 0}, "mean_difference": -0.17, "mean_absolute_difference_as_percent_of_the_mean_size": 14.1, "mean_absolute_difference_in_changes_between_members_as_percent_of_their_mean_size": 37.8}, "rev-vdW-DF2 against r²SCAN+rVV10": {"on_each_member's_sign": {"agree": 2, "disagree": 0}, "on_each_pair's_order": {"agree": 1, "disagree": 0}, "mean_difference": 0.055, "mean_absolute_difference_as_percent_of_the_mean_size": 6.2, "mean_absolute_difference_in_changes_between_members_as_percent_of_their_mean_size": 40.5}, "RPBE against r²SCAN+rVV10": {"on_each_member's_sign": {"agree": 2, "disagree": 0}, "on_each_pair's_order": {"agree": 1, "disagree": 0}, "mean_difference": 0.14, "mean_absolute_difference_as_percent_of_the_mean_size": 12.4, "mean_absolute_difference_in_changes_between_members_as_percent_of_their_mean_size": 81.1}}}, {"quantity": "the largest rise on the whole way from the reactants to the products, any desorption included, in eV", "methods_and_checks": ["Plane-wave PAW DFT on slabs in the DFT code, with no zero-point terms. A learned potential proposed the structures, r²SCAN+rVV10 converged them, and any other method is a single point on those. This sort of step hasn't been checked against measurements. Where 17 of our saddles' energies from the gas were set against experiments, mostly for small molecules on silicon and metals, r²SCAN+rVV10 was off by 0.38 eV on average (70% of their mean size), and too low in 16. On the same structures the error was 0.30 eV (55%) in rev-vdW-DF2, 0.28 eV (51%) in RPBE. RPBE has no dispersion term, so can put a state that dispersion binds, as it does a large adsorbed molecule, far too high. The methods' agreement is therefore also counted without it."], "members": [{"member": "Co(CO)₃(NO)", "note": "Its own record lists a doubt. ", "r²SCAN+rVV10": 1.16, "HSE06-D3(BJ)": 0.84, "rev-vdW-DF2": 1.07, "RPBE": 1.8, "ωB97M-V": 0.72}, {"member": "CoCp(CO)₂", "note": "Its own record lists a doubt. It counts from the gas bound at another site.", "r²SCAN+rVV10": 1.77, "HSE06-D3(BJ)": 1.57, "rev-vdW-DF2": 1.71, "RPBE": 1.85}], "agreement": {"margin": 0.03, "all methods but RPBE": {"on_each_member's_sign": {"agree": 2, "disagree": 0}, "on_each_pair's_order": {"agree": 1, "disagree": 0}}, "all methods": {"on_each_member's_sign": {"agree": 2, "disagree": 0}, "on_each_pair's_order": {"agree": 1, "disagree": 0}}, "HSE06-D3(BJ) against r²SCAN+rVV10": {"on_each_member's_sign": {"agree": 2, "disagree": 0}, "on_each_pair's_order": {"agree": 1, "disagree": 0}, "mean_difference": -0.26, "mean_absolute_difference_as_percent_of_the_mean_size": 17.7, "mean_absolute_difference_in_changes_between_members_as_percent_of_their_mean_size": 19.7}, "rev-vdW-DF2 against r²SCAN+rVV10": {"on_each_member's_sign": {"agree": 2, "disagree": 0}, "on_each_pair's_order": {"agree": 1, "disagree": 0}, "mean_difference": -0.075, "mean_absolute_difference_as_percent_of_the_mean_size": 5.1, "mean_absolute_difference_in_changes_between_members_as_percent_of_their_mean_size": 4.9}, "RPBE against r²SCAN+rVV10": {"on_each_member's_sign": {"agree": 2, "disagree": 0}, "on_each_pair's_order": {"agree": 1, "disagree": 0}, "mean_difference": 0.36, "mean_absolute_difference_as_percent_of_the_mean_size": 24.6, "mean_absolute_difference_in_changes_between_members_as_percent_of_their_mean_size": 91.8}}}, {"quantity": "the saddle's energy from the gas, in eV", "methods_and_checks": ["Plane-wave PAW DFT on slabs in the DFT code, with no zero-point terms. A learned potential proposed the structures, r²SCAN+rVV10 converged them, and any other method is a single point on those. This sort of step hasn't been checked against measurements. Where 17 of our saddles' energies from the gas were set against experiments, mostly for small molecules on silicon and metals, r²SCAN+rVV10 was off by 0.38 eV on average (70% of their mean size), and too low in 16. On the same structures the error was 0.30 eV (55%) in rev-vdW-DF2, 0.28 eV (51%) in RPBE. RPBE has no dispersion term, so can put a state that dispersion binds, as it does a large adsorbed molecule, far too high. The methods' agreement is therefore also counted without it."], "members": [{"member": "Co(CO)₃(NO)", "note": "Its own record lists a doubt. ", "r²SCAN+rVV10": 0.17, "HSE06-D3(BJ)": 0.0, "rev-vdW-DF2": 0.44, "RPBE": 1.8, "ωB97M-V": -0.13}, {"member": "CoCp(CO)₂", "note": "Its own record lists a doubt. The program warned of one of its states in RPBE.", "r²SCAN+rVV10": 0.33, "HSE06-D3(BJ)": 0.23, "rev-vdW-DF2": 0.75, "RPBE": 1.85}], "agreement": {"margin": 0.03, "all methods but RPBE": {"on_each_member's_sign": {"agree": 1, "disagree": 1}, "on_each_pair's_order": {"agree": 1, "disagree": 0}}, "all methods": {"on_each_member's_sign": {"agree": 1, "disagree": 1}, "on_each_pair's_order": {"agree": 1, "disagree": 0}}, "HSE06-D3(BJ) against r²SCAN+rVV10": {"on_each_member's_sign": {"agree": 1, "disagree": 0, "too_close_to_tell": 1}, "on_each_pair's_order": {"agree": 1, "disagree": 0}, "mean_difference": -0.135, "mean_absolute_difference_as_percent_of_the_mean_size": 54.0, "mean_absolute_difference_in_changes_between_members_as_percent_of_their_mean_size": 43.8}, "rev-vdW-DF2 against r²SCAN+rVV10": {"on_each_member's_sign": {"agree": 2, "disagree": 0}, "on_each_pair's_order": {"agree": 1, "disagree": 0}, "mean_difference": 0.345, "mean_absolute_difference_as_percent_of_the_mean_size": 138.0, "mean_absolute_difference_in_changes_between_members_as_percent_of_their_mean_size": 93.7}, "RPBE against r²SCAN+rVV10": {"on_each_member's_sign": {"agree": 2, "disagree": 0}, "on_each_pair's_order": {"agree": 1, "disagree": 0}, "mean_difference": 1.58, "mean_absolute_difference_as_percent_of_the_mean_size": 630.0, "mean_absolute_difference_in_changes_between_members_as_percent_of_their_mean_size": 68.8}}}, {"quantity": "the adsorption energy, in eV", "methods_and_checks": ["Plane-wave PAW DFT on slabs in the DFT code, with no zero-point terms. A learned potential proposed the structures, r²SCAN+rVV10 converged them, and any other method is a single point on those. This sort of step hasn't been checked against measurements. Where 17 of our saddles' energies from the gas were set against experiments, mostly for small molecules on silicon and metals, r²SCAN+rVV10 was off by 0.38 eV on average (70% of their mean size), and too low in 16. On the same structures the error was 0.30 eV (55%) in rev-vdW-DF2, 0.28 eV (51%) in RPBE. RPBE has no dispersion term, so can put a state that dispersion binds, as it does a large adsorbed molecule, far too high. The methods' agreement is therefore also counted without it."], "members": [{"member": "Co(CO)₃(NO)", "note": "Its own record lists a doubt. ", "r²SCAN+rVV10": -0.85, "HSE06-D3(BJ)": -0.78, "rev-vdW-DF2": -0.57, "RPBE": 0.5, "ωB97M-V": -0.81}, {"member": "CoCp(CO)₂", "note": "Its own record lists a doubt.", "r²SCAN+rVV10": -1.06, "HSE06-D3(BJ)": -1.06, "rev-vdW-DF2": -0.77, "RPBE": 0.47}], "agreement": {"margin": 0.03, "all methods but RPBE": {"on_each_member's_sign": {"agree": 2, "disagree": 0}, "on_each_pair's_order": {"agree": 1, "disagree": 0}}, "all methods": {"on_each_member's_sign": {"agree": 0, "disagree": 2}, "on_each_pair's_order": {"agree": 0, "disagree": 0, "too_close_to_tell": 1}}, "HSE06-D3(BJ) against r²SCAN+rVV10": {"on_each_member's_sign": {"agree": 2, "disagree": 0}, "on_each_pair's_order": {"agree": 1, "disagree": 0}, "mean_difference": 0.035, "mean_absolute_difference_as_percent_of_the_mean_size": 3.7, "mean_absolute_difference_in_changes_between_members_as_percent_of_their_mean_size": 33.3}, "rev-vdW-DF2 against r²SCAN+rVV10": {"on_each_member's_sign": {"agree": 2, "disagree": 0}, "on_each_pair's_order": {"agree": 1, "disagree": 0}, "mean_difference": 0.285, "mean_absolute_difference_as_percent_of_the_mean_size": 29.8, "mean_absolute_difference_in_changes_between_members_as_percent_of_their_mean_size": 4.8}, "RPBE against r²SCAN+rVV10": {"on_each_member's_sign": {"agree": 0, "disagree": 2}, "on_each_pair's_order": {"agree": 0, "disagree": 0, "too_close_to_tell": 1}, "mean_difference": 1.44, "mean_absolute_difference_as_percent_of_the_mean_size": 150.8, "mean_absolute_difference_in_changes_between_members_as_percent_of_their_mean_size": 85.7}}}, {"quantity": "the reaction energy, in eV", "methods_and_checks": ["Plane-wave PAW DFT on slabs in the DFT code, with no zero-point terms. A learned potential proposed the structures, r²SCAN+rVV10 converged them, and any other method is a single point on those. This sort of step hasn't been checked against measurements. Where 17 of our saddles' energies from the gas were set against experiments, mostly for small molecules on silicon and metals, r²SCAN+rVV10 was off by 0.38 eV on average (70% of their mean size), and too low in 16. On the same structures the error was 0.30 eV (55%) in rev-vdW-DF2, 0.28 eV (51%) in RPBE. RPBE has no dispersion term, so can put a state that dispersion binds, as it does a large adsorbed molecule, far too high. The methods' agreement is therefore also counted without it."], "members": [{"member": "Co(CO)₃(NO)", "note": "Its own record lists a doubt. ", "r²SCAN+rVV10": 0.31, "HSE06-D3(BJ)": 0.06, "rev-vdW-DF2": 0.51, "RPBE": 1.36, "ωB97M-V": -0.09}, {"member": "CoCp(CO)₂", "note": "Its own record lists a doubt. In RPBE another of its products lies lower.", "r²SCAN+rVV10": 0.49, "HSE06-D3(BJ)": 0.32, "rev-vdW-DF2": 0.75, "RPBE": 1.79}], "agreement": {"margin": 0.03, "all methods but RPBE": {"on_each_member's_sign": {"agree": 1, "disagree": 1}, "on_each_pair's_order": {"agree": 1, "disagree": 0}}, "all methods": {"on_each_member's_sign": {"agree": 1, "disagree": 1}, "on_each_pair's_order": {"agree": 1, "disagree": 0}}, "HSE06-D3(BJ) against r²SCAN+rVV10": {"on_each_member's_sign": {"agree": 2, "disagree": 0}, "on_each_pair's_order": {"agree": 1, "disagree": 0}, "mean_difference": -0.21, "mean_absolute_difference_as_percent_of_the_mean_size": 52.5, "mean_absolute_difference_in_changes_between_members_as_percent_of_their_mean_size": 44.4}, "rev-vdW-DF2 against r²SCAN+rVV10": {"on_each_member's_sign": {"agree": 2, "disagree": 0}, "on_each_pair's_order": {"agree": 1, "disagree": 0}, "mean_difference": 0.23, "mean_absolute_difference_as_percent_of_the_mean_size": 57.5, "mean_absolute_difference_in_changes_between_members_as_percent_of_their_mean_size": 33.3}, "RPBE against r²SCAN+rVV10": {"on_each_member's_sign": {"agree": 2, "disagree": 0}, "on_each_pair's_order": {"agree": 1, "disagree": 0}, "mean_difference": 1.18, "mean_absolute_difference_as_percent_of_the_mean_size": 293.8, "mean_absolute_difference_in_changes_between_members_as_percent_of_their_mean_size": 138.9}}}]}